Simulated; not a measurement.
{"formula": "Ti5In2Al", "space_group": "I4/mmm", "property": "a calculation that gave no result", "of": {"calculation": "the spins' linear response", "settings": {"transition": "Néel", "functional": "r2SCAN"}}, "method": {"name": "the spins' linear response, for the crystal as relaxed in r²SCAN", "program": "dft"}, "notes": ["The remaining notes are on the crystal's structure and ground state.", "r²SCAN can give a metal moments that are too large, or that the real one lacks, and can choose the wrong order."], "caution": "The crystal's structure or ground state is in some doubt; see the notes after the results.", "structure": {"cell": {"a": 4.103, "c": 17.107}, "sites": [["Ti", "2a", 0, 0, 0], ["Ti", "8g", 0, 0.5, 0.1174], ["In", "4e", 0, 0, 0.2493], ["Al", "2b", 0, 0, 0.5]], "relaxed_in": "r²SCAN", "starting_structure": "a calculated one from the Alexandria database"}, "ground_state": {"method": "r²SCAN", "program": "dft", "energy_above_hull_meV_per_atom": 11, "magnetic_order": "antiferromagnetic", "kind_of_order_is_decided_in_this_method": false}, "notes_on_the_results": {"notes": ["The calculation in r²SCAN gave no ordering temperature. The response couldn't be completed, as happens where a moment dies on the finer mesh or the state is unstable, so there are no values.", "The remaining notes are on the crystal's structure and ground state.", "The magnetic order is undecided, since the lowest states are too close to rank with confidence."]}, "run_times": {"this_calculation": ["r²SCAN single point (16 atoms, 50 k-points, spin-polarised, light settings): 11 s on 4 vCPUs (AMD EPYC).", "r²SCAN single point with exchange couplings, stopped by an error (16 atoms, 288 k-points, spin-polarised): 2.6 min on 16 vCPUs (Intel Xeon).", "Together these used 43 vCPU-minutes."]}}